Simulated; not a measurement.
{"formula": "SrCu2O3", "space_group": "Cmmm", "property": "surface energy and band edges", "of": {"face": "(1 0 1)", "termination": "SrCu2O3, with SrCu2O3 at 1.31 Å beneath it as cut"}, "method": {"name": "r²SCAN on a slab", "program": "dft", "known_error": "Magnets with a gap are untested, and on ten faces of other crystals ionisation energies were on average 0.8 eV too low in r²SCAN and 0.4 eV off in HSE06, and up to 1.7 and 1.1 too low."}, "notes": ["The slab was started in the crystal's magnetic order, and no other was tried at the face.", "The band edges are the crystal's own, and leave out the face's states in the gap.", "The moments are sizes, for each element's outermost atoms, however deep those lie. Each is within a sphere whose radius is about 0.4 of its atom's shortest bond, so a change in that bond at the face changes the value by that alone.", "The cut breaks 13.2 Sr–O (2.63 Å) and 6.6 Cu–O (1.96 Å) bonds per nm², for the two new faces together.", "The slab's atoms weren't shaken in DFT, so any distortion that orders the orbitals at the face may have been missed. In our tests with a U on six faces whose ions have a choice of orbitals, shaking lowered two surface energies, by 12 and 23%.", "The slab is bare and stoichiometric. A learned potential (PET-OMat) chose its cut and starting positions, from which r²SCAN relaxed it, with its middle held. A reconstruction may have been missed.", "The remaining notes are on the crystal's structure and ground state.", "The measured crystal that matches it was made under high pressure, and may be only metastable at normal pressure.", "r²SCAN can choose the wrong magnetic order, or give one to a crystal that really has none."], "caution": "The crystal's structure or ground state is in some doubt; see the notes after the results.", "values": {"surface_energy_J_per_m2": 0.94, "ionisation_energy_eV": 4.43, "electron_affinity_eV": 3.33, "gap_at_face_eV": 0.45, "filled_surface_states_above_valence_top_eV": 0.14, "empty_surface_states_below_conduction_bottom_eV": 0.52, "tensile_surface_stress_averaged_over_directions_N_per_m": 0.9, "outer_atoms_move_out_from_slab_middle_A": {"O": {"least": -0.27, "greatest": 0.0}, "Sr": -0.07, "Cu": -0.21}, "moment_within_spheres_of_topmost_atoms_μB": {"Cu": 0.31}, "their_moment_within_spheres_in_the_crystal_μB": {"Cu": 0.51}}, "structure": {"cell": {"a": 3.92, "b": 11.526, "c": 3.504}, "sites": [["Sr", "2a", 0, 0, 0], ["Cu", "4j", 0, 0.3347, 0.5], ["O", "2c", 0.5, 0, 0.5], ["O", "4j", 0, 0.1703, 0.5]], "relaxed_in": "r²SCAN", "starting_structure": "a calculated one from the Materials Project", "slab": {"atoms": 72, "thickness_A": 15.7, "surface_cell": {"a": 5.26, "b": 11.53, "gamma": 90.0}}}, "ground_state": {"method": "r²SCAN", "program": "dft", "energy_above_hull_meV_per_atom": 8, "magnetic_order": "antiferromagnetic"}, "notes_on_the_results": {"notes": ["A calculation of the band edges in HSE06 failed.", "The remaining notes are on the crystal's structure and ground state.", "The crystal's relaxation began in space group Pmmn with 12 atoms in the primitive cell, and ended within 0.03 Å of the higher symmetry of space group Cmmm.", "Without a U, the gap in r²SCAN of a compound with moments on an open d shell can be several times too narrow."]}, "run_times": {"this_property": ["The learned potential PET-OMat, first guess at the structure, which DFT may not use (24 atoms): 9 s on 4 vCPUs (Intel Xeon).", "The learned potential PET-OMat, screening and relaxations of candidate slabs, 4 runs: from 53 s (at most 96 atoms, 1 face) to 5.7 min (at most 181 atoms, 6 faces) on 16 vCPUs, summing to 12 min.", "r²SCAN relaxation in a fixed cell, 6 runs (spin-polarised, cell with vacuum): from 8.8 min (48 atoms, 8 k-points, 8 steps) to 65 min (120 atoms, 4 k-points, 7 steps) on 16 vCPUs (AMD EPYC), summing to 3.1 h.", "r²SCAN single point, 2 runs (12 k-points, spin-polarised, cell with vacuum): 9.7 min (120 atoms) and 1.8 h (168 atoms) on 32 vCPUs (AMD EPYC).", "r²SCAN single point, 9 runs (spin-polarised): from 21 s (24 atoms, 126 k-points) to 13 min (120 atoms, 6 k-points, cell with vacuum) on 16 vCPUs, summing to 47 min.", "r²SCAN single point (24 atoms, 42 k-points, spin-polarised): 64 s on 4 vCPUs (Intel Xeon).", "r²SCAN single point with band energies (168 atoms, 12 k-points, bands at 14 k-points, spin-polarised, cell with vacuum): 2.1 h on 32 vCPUs (AMD EPYC).", "r²SCAN single point with band energies (24 atoms, 32 k-points, bands at 1 k-point, spin-polarised): 52 s on 4 vCPUs (AMD EPYC).", "r²SCAN single point with band energies, 2 runs (spin-polarised, cell with vacuum): 14 min (120 atoms, 6 k-points, bands at 17 k-points) and 24 min (72 atoms, 18 k-points, bands at 18 k-points) on 16 vCPUs (AMD EPYC).", "HSE06 single point with band energies (24 atoms, 32 k-points, bands at 3 k-points, spin-polarised): 11 min on 16 vCPUs (Intel Xeon).", "HSE06 single point, 2 runs (4 k-points, spin-polarised, cell with vacuum): 94 min (72 atoms) and 8.0 h (120 atoms) on 32 vCPUs (Intel Xeon).", "HSE06 single point, unfinished (48 atoms, 8 k-points, spin-polarised, cell with vacuum): 10 h on 16 vCPUs (AMD EPYC).", "Together these used 675 vCPU-hours.", "These runs were for 3 cuts of its faces together."]}}